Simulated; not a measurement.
{"formula": "AgPbAsS3", "space_group": "P2_1/c", "property": "point defect", "of": {"defect": "Se on As's site"}, "method": {"name": "r²SCAN supercell at one k-point, searched from several starting structures in PBEsol, corrected for its size, and set against HSE06's band edges", "program": "VASP 6.6.1, with our DFT code for the band edges and the permittivity, and pydefect 0.10.1 for the correction"}, "notes": ["Charges from +1 to −3 were calculated, in a supercell of 48 atoms whose images lie 9.6 Å apart. There, at one mean-value k-point, away from Γ, VASP relaxed 15 defect structures with PBEsol, and then, with r²SCAN, the best at each charge that the defect held. A relaxation stops, often at its first step in the second functional, once it is predicted to gain under 4 meV more in the first or 8 meV in the second, and that gain is counted. One that runs out of steps may have up to 50 meV left. The size correction (after Kumagai and Oba) uses a static permittivity of 19 to 32 by axis.", "The band edges are HSE06's, by our DFT code, 2.1 eV apart. Aligned by the mean electrostatic potential, HSE06's valence-band top lies 0.37 eV below r²SCAN's, and its conduction-band bottom 0.14 eV above r²SCAN's, whose gap is 1.58 eV with the supercell's settings. These values leave out spin–orbit coupling, which narrows the ground state's gap by 0.20 eV. Unless it is said below, a deep level stays put while those edges move, so its depth changes by that edge's shift.", "Only the nearest neighbours are listed, so longer bonds may be left out.", "The remaining notes are on the crystal's structure and ground state.", "r²SCAN puts Cu's and Ag's filled d levels too high, so such a compound's gap is typically 0.6 to 1.1 eV too narrow, and can close.", "With spin–orbit coupling a gap in r²SCAN is usually too narrow, so it needn't be nearer the real one than the gap without."], "caution": "Some of these results are doubtful; see the notes after them.", "structure": {"cell": {"a": 6.045, "b": 12.667, "c": 7.417, "beta": 90.12}, "sites": [["Ag", "4e", 0.1931, 0.2367, 0.3909], ["Pb", "4e", 0.2581, 0.5877, 0.3393], ["As", "4e", 0.2729, 0.5937, 0.8488], ["S", "4e", 0.0958, 0.1277, 0.6556], ["S", "4e", 0.2794, 0.0497, 0.1636], ["S", "4e", 0.381, 0.7159, 0.6434]], "relaxed_in": "r²SCAN", "starting_structure": "a measured one from the Crystallography Open Database"}, "values": {"stable_charges": null, "transition_levels": null, "formation_energy_with_fermi_level_at_valence_band_top_eV": null, "formation_energy_with_fermi_level_in_mid_gap_eV": null}, "ground_state": {"method": "r²SCAN", "program": "our DFT code", "energy_above_hull_meV_per_atom": 0, "magnetic_order": "none"}, "notes_on_the_results": {"notes": ["The defect's levels aren't settled, since at a charge of −3 the whole cell rearranged. Started from the same rearrangement, the perfect supercell gains nothing that matters in PBEsol, so the rearrangement is the defect's own, and reaches too far for this cell.", "The study goes on without counting those runs of the defect, so none of the numbers below is settled. That leaves no calculated state at a charge of −3, though one there may be stable. It may lie far lower, so any formation energy below may be far too high, and any charge beyond those that were calculated is a guess. As the Fermi level rises through the gap, the defect's charge goes from +1 to −1, then −2. (+1/−1) lies 1.01 eV above the valence-band top and 1.08 eV below the conduction-band bottom. It takes more than one electron at once (negative U), and there the charge 0 lies 0.23 eV higher. (−1/−2) lies 1.77 eV above the valence-band top and 0.32 eV below the conduction-band bottom. A missing state could only deepen the donor level.", "At a charge of +1, it has 3 S at 2.18 to 2.30 Å, where As had 3 S at 2.27 Å. At a charge of −1, it has 2 S at 2.21 to 2.25 Å, where As had 3 S at 2.27 Å (of which 1 S is now 3.23 Å away), and lies 0.3 Å off the site, and one S atom has moved 0.7 Å away from the defect's site. At a charge of −2, with one unpaired electron and 73% of the atoms' spin on one Se and one S, it has 1 S at 2.23 Å, where As had 3 S at 2.27 Å (of which 2 S are now 2.81 to 3.25 Å away), and lies 0.6 Å off the site, and one S atom has moved 0.7 Å away from the defect's site.", "Formation energy, not settled: 0.87 eV with the Fermi level in mid-gap (−0.10 eV at the valence-band top and −0.49 eV at the conduction-band bottom), under the conditions of growth that favour the defect most, with chemical potentials, counted from the elements at 0 K, of −0.01 eV for Se and −0.50 eV for As, in equilibrium with elemental S, solid AgS₂ (structure by analogy) and solid PbSe from the Materials Project. Where the energy is below zero, the defect would form until it had moved the Fermi level.", "At a charge of 0 the defect can capture a hole from the valence-band top, which frees 1.24 eV. Its luminescence isn't settled, since its levels aren't, so these numbers are only for information. The atoms then move, by 7.0 amu^½ Å in mass-weighted distance, and give 0.76 eV to phonons, so the emission peaks at 0.47 eV. Of that relaxation, 0.09 eV is the correction for the cell's size, mostly for the ions' polarisation beyond it. The motion and its forces are only those within the cell. By the forces that set off that motion, the phonons' mean energy is 13 meV, and so the Huang–Rhys factor is 60. That makes the band 0.23 eV wide at half its height in the cold, and 0.47 eV at 300 K. The two states' parabolas cross 0.07 eV up, which is the classical barrier to capture without light. Any error in HSE06's gap passes into these energies. This capture is at the level (+1/0), 1.24 eV above the valence-band top and 0.85 eV below the conduction-band bottom. That isn't among the levels above, since the state at a charge of 0 misses being stable by 0.23 eV where it comes nearest. In that state, with one unpaired electron and 70% of the atoms' spin on one Se and one S, it has 2 S at 2.19 to 2.23 Å, where As had 3 S at 2.27 Å (of which 1 S is now 2.85 Å away).", "At a charge of −2 and −3 at least one starting structure didn't settle, or rearranged the whole cell, and is left out.", "These further numbers aren't settled. A state at a charge of −3 isn't counted, since the whole cell rearranged. If it is counted, then by r²SCAN's own states, at +1, 0, −1, −2 and −3, (−1/−3) lies 0.88 eV below the conduction-band bottom.", "The remaining notes are on the crystal's structure and ground state.", "The ground state's band edges weren't searched for again with spin–orbit coupling, so its gap with that may be too wide."], "on_the_method": {"known_error": "Twenty donors' levels were 0.15 eV from measured ones on average, but the seven deeper than 0.1 eV were 0.4 off and the worst 1.4; formation energies were 0.5 eV off for Schottky and Frenkel pairs, nearly all in halides, and a like calculation of neutral oxygen vacancies was 0.8 eV off."}}, "run_times": {"this_property": ["Our DFT code, r²SCAN single point (24 atoms, 18 k-points): 18 s on 4 vCPUs (Intel Xeon).", "Our DFT code, HSE06 single point with band energies (24 atoms, 18 k-points, bands at 3 k-points): 1.7 min on 32 vCPUs (Intel Xeon).", "Our DFT code, r²SCAN single point with band energies (24 atoms, 32 k-points, bands at 4 k-points): 9 s on 16 vCPUs (Intel Xeon).", "Our DFT code, r²SCAN DFPT Γ-point phonons, permittivity and Born charges with their ground state (24 atoms, 36 k-points, further k-points of its own for the field's response): 3.0 min on 16 vCPUs (Intel Xeon).", "pydefect, finite-size charge corrections, 18 runs: 1 to 3 s each on 4 vCPUs, summing to 40 s.", "Its runs, timed or not, include those on the perfect crystal, and any on an element, but not those behind its hull of competing phases."]}}